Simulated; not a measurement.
{"formula": "SrCa2IrO6", "space_group": "P2_1/c", "property": "band gap and magnetic moments under pressure", "method": {"name": "r²SCAN, from cells of slightly less and more volume with the shape and atoms relaxed, at 0 K", "program": "dft", "known_error": "In our tests of r²SCAN on nine mostly stiff crystals without moments, the gap's dE/d ln V was on average 1.0 eV from the measured one and its dE/dP 7 meV per GPa, though a soft crystal's error per GPa can be many times that, and those tests say nothing of a magnet's slopes."}, "notes": ["The slopes leave out spin–orbit coupling, which can change them.", "The remaining notes are on the crystal's structure and ground state.", "With spin–orbit coupling a gap in r²SCAN is usually too narrow, so it needn't be nearer the real one than the gap without.", "The magnetic orders were compared without spin–orbit coupling, which is strong on Ir, and can change which is lowest.", "r²SCAN can choose the wrong magnetic order, or give one to a crystal that really has none."], "caution": "Some of these results are doubtful; see the notes after them.", "structure": {"cell": {"a": 5.574, "b": 6.012, "c": 9.799, "beta": 123.74}, "sites": [["Sr", "2a", 0, 0, 0], ["Ca", "4e", 0.2175, 0.0495, 0.7293], ["Ir", "2d", 0.5, 0, 0.5], ["O", "4e", 0.1735, 0.1617, 0.4637], ["O", "4e", 0.2518, 0.7393, 0.4052], ["O", "4e", 0.4095, 0.0891, 0.2856]], "relaxed_in": "r²SCAN", "starting_structure": "a calculated one from the Alexandria database"}, "values": {"gap_slope_with_pressure_meV_per_GPa": -8.6, "gap_slope_with_log_volume_eV": 0.92, "least_direct_gap_slope_with_log_volume_eV": 0.92, "log_moment_slope_with_log_volume": 0.09, "hydrostatic_bulk_modulus_GPa": 107}, "ground_state": {"method": "r²SCAN", "program": "dft", "energy_above_hull_meV_per_atom": 72, "band_gap_eV": 1.01, "band_gap_with_spin_orbit_eV": 0.81, "magnetic_order": "antiferromagnetic"}, "notes_on_the_results": {"notes": ["With 2% less and more volume (steps of 0.02 in ln V), and the shape and atoms relaxed, in the same magnetic order, the pressure changes by +2.24 and −2.05 GPa, which is a bulk modulus of 107 GPa. Each 1% of volume changes a by 0.26%, b by 0.27% and c by 0.43%, and the angles too.", "The r²SCAN gap changes by −21 meV when squeezed and by +16 meV when stretched, so dE/d ln V is 0.92 eV and dE/dP is −8.6 meV per GPa.", "The gap stays direct, so the least direct gap has nearly the same slope.", "The integral of the spin density's size, which is 0.30 μB per atom, changes by −0.18% when squeezed and by +0.18% when stretched, so d ln m/d ln V is 0.09.", "A slope of under 1 eV in the volume is within the method's error, so even its sign is unsure.", "The remaining notes are on the crystal's structure and ground state.", "The ground state's band edges weren't searched for again with spin–orbit coupling, so its gap with that may be too wide.", "Without a U, the gap in r²SCAN of a compound with moments on an open d shell can be several times too narrow."]}, "run_times": {"this_property": ["r²SCAN relaxation in a fixed cell, 7 runs (40 atoms, 72 k-points, spin-polarised): from 39 s (2 steps) to 67 s (4 steps) on 16 vCPUs (AMD EPYC), summing to 6.5 min.", "r²SCAN single point with band energies, 3 runs (40 atoms, 72 k-points, bands at 36 k-points, spin-polarised): 46 to 60 s each on 16 vCPUs (AMD EPYC), summing to 2.6 min.", "Together these used 2.4 vCPU-hours."]}}